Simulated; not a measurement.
{"formula": "AlAs", "space_group": "F-43m", "property": "a dopant's or impurity's charge states, levels and formation energy", "of": {"defect": "interstitial Li"}, "series": ["Guests between the atoms in AlAs (F-43m)", "Li between the atoms in different crystals"], "results": {"r²SCAN": {"method": {"name": "r²SCAN supercell at one k-point, searched from several starting structures in PBEsol, corrected for its size, and set against HSE06's band edges, with the energies of the states that are stable or nearly so from a larger supercell of 128 atoms", "program": "VASP 6.6.1 for the supercells and the alignment of the band edges, and our DFT code for the host's permittivities, gap in HSE06 and competing phases, with our own scripts for the search, the relaxations and the size correction", "known_error": "As it's run here, against 10 measured levels of interstitials (all in Si or Ge), this method was 0.08 eV off on average, or 7% of the gap (18% at worst), where guessing mid-gap is 27% off. Any that it didn't find in the gap (2) count as at its edge. That passed our mark. The tests of the method as it's run here weren't blind: the calculation, and our rules for which values count, were refined after results on those cases had been seen, though nothing was fitted to them. Formation energies were checked only for 8 interstitial 3d metals in Si, and were 0.43 eV (16%) from measured ones on average, and mostly too low.", "formation_energies": "They are VASP's, all lowered by 0.01 eV, which is our DFT code's difference from it on single points at a charge of +1, each with its own elements. That is because VASP's PAW files here are lighter."}, "values": {"host_band_gap_in_HSE06_eV": 2.09, "stable_charges": [1, 0], "transition_levels": [{"charges": "+1/0", "rests_on": "a hydrogen-like model with r²SCAN's band mass", "above_valence_band_eV": 2.05, "below_conduction_band_eV": 0.04, "kind": "shallow donor"}], "formation_energy_with_fermi_level_at_valence_band_top_eV": {"+1": -0.72, "0": 1.32}, "formation_energy_with_fermi_level_in_mid_gap_eV": 0.32, "growth_for_these_energies": {"favours_the_defect": "most", "chemical_potentials_from_elements_at_0_K_eV": {"Li": -0.82}, "in_equilibrium_with": ["elemental Al", "solid Li₃AlAs₂ (structure from our own calculations)"]}}, "bader_charges": {"method": "Bader's partition of r²SCAN's density in our DFT code, on VASP's structures and spins, in units of e. They are usually much smaller than formal charges.", "by_the_cell's_charge": {"+1": {"guest": 0.86, "nearest_neighbours": [{"element": "Al", "count": 6, "mean_charge": 2.09, "in_the_perfect_crystal": 2.11}, {"element": "As", "count": 4, "mean_charge": -2.15, "in_the_perfect_crystal": -2.11}]}}}, "second_code": {"method": "Our DFT code repeated the stable states in r²SCAN as single points on VASP's structures and spins, with its own PAW files and its own energies of the elements. It then searched each for a lower electronic state, with the spin free and the atoms held. The structures, the band edges, any change in a larger supercell and any hydrogen-like estimate are taken from the first calculation, so those aren't checked.", "formation_energy_from_the_elements_in_mid_gap": {"VASP_eV": -0.5, "dft_eV": -0.5, "difference_as_percent": -1.4}, "search_by_charge": {"+1": "It found no state more than 0.05 eV lower."}}}, "HSE06": {"method": {"name": "HSE06 supercell at one k-point, with the atoms relaxed from where r²SCAN left them after a search in PBEsol, and corrected for its size, with r²SCAN's changes of energy in a larger supercell of 128 atoms", "program": "Our DFT code, after the semilocal runs in VASP 6.6.1, with our own scripts for the search, the relaxations and the size correction", "known_error": "As it's run here, against 9 measured levels of interstitials (all in Si or Ge), this method was 0.13 eV off on average, or 12% of the gap (28% at worst), where guessing mid-gap is 26% off. Any that it didn't find in the gap (2) count as at its edge. That missed our pass mark, since it lacked over a fifth of the levels. It gave no value for 1 more. The tests of the method as it's run here weren't blind: the calculation, and our rules for which values count, were refined after results on those cases had been seen, though nothing was fitted to them."}, "values": {"host_band_gap_eV": 2.09, "stable_charges": [1, 0], "transition_levels": [{"charges": "+1/0", "rests_on": "a hydrogen-like model with r²SCAN's band mass", "above_valence_band_eV": 2.05, "below_conduction_band_eV": 0.04, "kind": "shallow donor"}]}}, "DD-RSH-CAM": {"method": {"name": "DD-RSH-CAM supercell at one k-point, with the atoms relaxed from where r²SCAN left them after a search in PBEsol, and corrected for its size, with r²SCAN's changes of energy in a larger supercell of 128 atoms", "program": "Our DFT code, after the semilocal runs in VASP 6.6.1, with our own scripts for the search, the relaxations and the size correction", "known_error": "As it's run here, against 9 measured levels of interstitials (all in Si or Ge), this method was 0.23 eV off on average, or 20% of the gap (54% at worst), and mostly too high, where guessing mid-gap is 26% off. Any that it didn't find in the gap (2) count as at its edge. That missed our pass mark, since it lacked over a fifth of the levels. It gave no value for 1 more. The tests of the method as it's run here weren't blind: the calculation, and our rules for which values count, were refined after results on those cases had been seen, though nothing was fitted to them."}, "values": {"host_band_gap_eV": 2.23, "stable_charges": [1, 0], "transition_levels": [{"charges": "+1/0", "rests_on": "a hydrogen-like model with r²SCAN's band mass", "above_valence_band_eV": 2.19, "below_conduction_band_eV": 0.04, "kind": "shallow donor"}]}}}, "agreement": "The functionals r²SCAN, HSE06 and DD-RSH-CAM agree that this defect can turn positive (a donor level), and that it is stable at a charge of +1 and 0. A level counts here however deep it is, and needn't dope the crystal. The one level that can be compared is (+1/0): r²SCAN, HSE06 and DD-RSH-CAM make it shallow by the same hydrogen-like model, and differ by under 1% of the gap. These results aren't independent: the hybrids start from r²SCAN's structures and spins, or from each other's, and try no other charge, and r²SCAN takes HSE06's band edges.", "formation_energy_from_the_elements_in_mid_gap": {"about": "The guest comes from its element at 0 K, and any atom that it replaces returns to its own, so no compound limits their chemical potentials. The Fermi level is in the middle of HSE06's gap, and each method has its own lowest charge there. The elements have r²SCAN's structures and magnetic orders in each method, but for weak moments and moves worth under 0.05 eV, and any change that r²SCAN found in a larger supercell is added in each. Unless it's noted otherwise, the r²SCAN and rev-vdW-DF2 values are VASP's, shifted by our DFT code's difference from it on single points in r²SCAN. The HSE06 value comes from the same code and supercells as its levels, with no dispersion forces. The rev-vdW-DF2 value comes from single points in VASP on r²SCAN's structures and spins, at each charge within 0.5 eV of the lowest in r²SCAN. HSE06's and rev-vdW-DF2's formation energies haven't been checked against measurements.", "r²SCAN": {"program": "VASP, shifted towards our DFT code", "charge": 1, "energy_eV": -0.5}, "HSE06": {"program": "our DFT code", "charge": 1, "energy_eV": -0.47, "by_charge_with_fermi_level_at_valence_band_top_eV": {"+1": -1.52}}, "rev-vdW-DF2": {"program": "VASP, shifted towards our DFT code", "charge": 1, "energy_eV": -0.43}, "agreement": {"on_the_sign": "they agree", "spread_eV": 0.07, "spread_as_percent_of_the_mean_size": 15}}, "explaining_quantities": {"about": "These are for the first supercell, and the charges that came out stable, except those whose energy is only an estimate. Each functional relaxes from the last one's structure, and stops once it's predicted to gain under 8 meV more (16 in r²SCAN, after its first step), so distances may be a few hundredths of an Å off its own minimum, or still the last one's. One k-point can split bonds that should be equal, by as much as 6% for a soft centre in a narrow gap, and so a splitting of that size doesn't show a real distortion. A guest's move off its site may be false too. Orbitals are Kohn–Sham ones at the supercell's one k-point, which misses the band edges, and count from that functional's own valence-band top with no correction for the cell's charge, so they aren't transition levels. The nearest atoms needn't all be bonded.", "host_band_edges_on_r²SCAN's_structure_with_the_mean_potentials_aligned": {"r²SCAN": {"valence_band_top_eV": 0.0, "conduction_band_bottom_eV": 1.81}, "HSE06": {"valence_band_top_eV": -0.24, "conduction_band_bottom_eV": 1.85}}, "host_static_permittivity_in_r²SCAN_principal_values": [10.2, 10.2, 10.2], "r²SCAN": {"moments_and_shares": "within VASP's atomic spheres", "by_charge": {"+1": {"no_atom_moved_in_this_functional": true, "nearest_atoms_Å": {"As": [2.47, 2.49, 2.49, 2.5], "Al": [2.88, 2.89, 2.9, 2.9, 2.91, 2.93]}, "largest_move_of_a_host_atom_Å": 0.07, "the_cell's_moment_μB": 0, "highest_filled_orbital": {"eV": -0.13, "percent_on_the_guest": 0}, "lowest_empty_orbital": {"eV": 2.27, "percent_on_the_guest": 3}}}}, "HSE06": {"moments_and_shares": "Hirshfeld's and Voronoi's, in our DFT code", "by_charge": {"+1": {"no_atom_moved_in_this_functional": true, "nearest_atoms_Å": {"As": [2.47, 2.49, 2.49, 2.5], "Al": [2.88, 2.89, 2.9, 2.9, 2.91, 2.93]}, "largest_move_of_a_host_atom_Å": 0.07, "the_cell's_moment_μB": 0, "highest_filled_orbital": {"eV": -0.18, "percent_on_the_guest": 0}, "lowest_empty_orbital": {"eV": 2.58, "percent_on_the_guest": 2}}}}, "DD-RSH-CAM": {"moments_and_shares": "Hirshfeld's and Voronoi's, in our DFT code", "by_charge": {"+1": {"nearest_atoms_Å": {"As": [2.46, 2.48, 2.49, 2.49], "Al": [2.89, 2.9, 2.9, 2.9, 2.9, 2.91]}, "largest_move_of_a_host_atom_Å": 0.07, "the_cell's_moment_μB": 0, "highest_filled_orbital": {"eV": -0.19, "percent_on_the_guest": 0}, "lowest_empty_orbital": {"eV": 2.71, "percent_on_the_guest": 2}}}}}, "structure": {"host": {"relaxed_in": "r²SCAN", "relaxed_by": "our DFT code", "cell": {"a": 5.679}, "sites": [["Al", "4a", 0, 0, 0], ["As", "4c", 0.25, 0.25, 0.25]], "starting_structure": "a measured one from the Crystallography Open Database"}, "defect_in_r²SCAN": {"supercell_vectors_Å": [[-8.518, 0.0, 8.518], [0.0, 8.518, 8.518], [-8.518, 8.518, 0.0]], "the_16_nearest_atoms_from_the_guest_by_charge_Å": {"+1": [["As", -1.43, 1.43, 1.42], ["As", 1.43, 1.43, -1.45], ["As", 1.45, -1.44, 1.42], ["As", -1.43, -1.43, -1.46], ["Al", 0.01, -2.88, -0.03], ["Al", 0.02, 0.0, 2.89], ["Al", -2.9, 0.0, -0.03], ["Al", 0.0, 2.9, -0.02], ["Al", 2.91, 0.0, -0.01], ["Al", 0.0, 0.01, -2.93], ["As", -1.41, -4.26, 1.4], ["As", -1.42, -1.43, 4.25], ["As", -4.26, -1.43, 1.41], ["As", 1.45, 1.43, 4.25], ["As", 1.44, 4.27, 1.41], ["As", -4.26, 1.43, -1.46]]}}}, "notes": {"on all the methods": ["Charges from +1 to −1 were calculated, in a supercell of 54 atoms whose images lie 12.0 Å apart. There, at one mean-value k-point, away from Γ, VASP relaxed 33 defect structures with PBEsol, and then, with r²SCAN, the best at each charge that the defect held. A relaxation stops, often at its first step in the second functional, once it is predicted to gain under 4 meV more in the first or 8 meV in the second (16 after its first step), and that gain is counted. One that runs out of steps may have up to 50 meV left. The size correction (after Kumagai and Oba) uses a static permittivity of 10.3. Of the structures in PBEsol, 24 began from random places, at a charge of +1. An earlier best structure at each such charge was also relaxed further in PBEsol, towards a tolerance of 0.2 meV. Where PBEsol left other forms near the best there, the lowest few were relaxed in r²SCAN too. That stage found no clearly lower state that is counted.", "Only its likeliest places and some random ones were calculated, so a lower one may have been missed.", "A guest that takes a host atom's site, and leaves that atom between the others, can count as this defect too, but the search often misses such forms. The values aren't compared with those of the two as separate defects, which may cost less.", "Only the nearest neighbours are listed, so longer bonds may be left out.", "Every value leaves out spin–orbit coupling, which in r²SCAN narrows the host's gap by 0.09 eV (5%).", "The host was relaxed with its symmetry kept. On a coarser k-mesh that both codes took, VASP's gap with the supercell's PAW files differs from our DFT code's in HSE06 by +0.011 eV (+0.5%), and in DD-RSH-CAM by +0.055 eV (+2.5%). The conduction-band bottom is set by our DFT code's gap, so depths below it from VASP's cells would change by as much against VASP's own.", "DD-RSH-CAM's share of exact exchange comes from the electronic permittivity in r²SCAN, and wasn't made self-consistent. Fitted to the screening in the random-phase approximation on r²SCAN's bands, its inverse range is 1.19 Å⁻¹.", "The search can still miss a lower structure. In 91 settled defects of a random sample, twelve further random starting structures at each charge that they held lowered the least energy at some Fermi level by over 0.1 eV in 11, in r²SCAN's first supercell. The median of those falls was 0.4 eV (17% of the gap), and the largest 1.9 eV. Counting unstable charges too, 27 of 424 states fell by over 0.1 eV. This record's search had one more round than was tested there, and how often that still misses a structure wasn't measured.", "To scale any error here, 0.1 eV is 4.8% of this crystal's gap in HSE06. The tests and other runs of ours that the methods' notes cite mostly used earlier builds of the programs."], "on r²SCAN": ["Aligned by the mean electrostatic potential, HSE06's valence-band top lies 0.24 eV below r²SCAN's, and its conduction-band bottom 0.05 eV above r²SCAN's, whose gap is 1.81 eV with the supercell's settings. Unless it is said below, a deep level stays put while those edges move, so its depth changes by that edge's shift.", "With r²SCAN, VASP also relaxed the states that are stable or nearly so in a larger supercell, of 128 atoms whose images lie 16.1 Å apart, and corrected them likewise. That changed their energies by −0.01 eV at +1. The results include those changes, while the structures are the first cell's. Any other charge takes the change of the nearest one that was repeated. Counting from the valence-band top, the first cell alone gave (+1/0) shallow, about 0.042 eV from the conduction-band bottom by a hydrogen-like model.", "The level (+1/0) is shallow: no deeper state of its electron was found by a search that began in PBEsol, and a hydrogen-like model with a calculated band mass of 0.33 free-electron masses binds it by roughly 0.042 eV.", "At a charge of +1, it has 4 As at 2.47 to 2.50 Å and 6 Al at 2.88 to 2.93 Å.", "From its element at 0 K, whatever else that would form, it costs 0.82 eV less.", "With the Fermi level less than 0.72 eV above the valence-band top its energy is below zero, so it would form until it had pushed the Fermi level back.", "The chemical potentials rest on energies at 0 K in r²SCAN, by our DFT code, of the elements, the host and any competing phases, each relaxed within its symmetry and searched for lower magnetic states in small cells. Those phases were picked from lists of known and predicted crystals by earlier calculations and learned potentials' estimates, so one may have been missed. Unmeasured cells that seem to be only the host with a little of the guest weren't counted.", "The potentials depend on a compound of which our lists have no measured structure. If it isn't really so stable, the defect would usually cost less."], "on HSE06": ["Our DFT code then relaxed the perfect cell and two of the defect's structures in HSE06, on the same lattice. The perfect cell's atoms hardly moved. The valence-band top is the perfect cell's highest level, moved by HSE06's step from its k-point to the true top, and the gap of 2.1 eV is HSE06's by our DFT code.", "At each structure's end our DFT code searched for a lower electronic state, with the net spin free. The atoms were held in that search, so it can miss a state that is lower only once they have moved. For the states that count it found none more than 0.03 eV lower.", "With r²SCAN, VASP also relaxed the states that are stable or nearly so in a larger supercell, of 128 atoms whose images lie 16.1 Å apart, and corrected them likewise. That changed their energies by −0.01 eV at +1. HSE06 wasn't run in that cell, and its energies at those charges are given the same changes. Any other charge takes the change of the nearest one that was repeated.", "As the Fermi level rises through the gap, the defect's charge goes from +1 to 0. (+1/0) is shallow: no deeper state of its electron was found, and a hydrogen-like model with a calculated band mass of 0.33 free-electron masses binds it by roughly 0.042 eV. No negative state was found to be stable in the gap.", "Counting from the valence-band top, the study from r²SCAN's energies, in the same gap, has (+1/0) shallow, about 0.042 eV from the conduction-band bottom by a hydrogen-like model.", "At a charge of +1, it has 4 As at 2.47 to 2.50 Å and 6 Al at 2.88 to 2.93 Å.", "In HSE06 some of the charge is in a band at a charge of 0, so that state is left out.", "The defect's own relaxation in HSE06 gained 0.00 eV at +1.", "These further numbers aren't settled. A state at a charge of 0 isn't counted, since some of the charge is in a band. If it is counted, then by HSE06's own states, at +1 and 0, (+1/0) lies 0.21 eV inside the conduction band. The energy of so spread an electron depends on the cell. At its one k-point, the perfect crystal's lowest empty level lies 0.57 eV above the conduction-band bottom, and the electron gains up to 0.11 eV by exchange with itself.", "A shallow level's depth isn't the hybrid's own, since the model takes the mass and permittivity that the study in r²SCAN used."], "on DD-RSH-CAM": ["Our DFT code then relaxed the perfect cell and two of the defect's structures in DD-RSH-CAM, on the same lattice. The perfect cell's atoms hardly moved. The valence-band top is the perfect cell's highest level, moved by DD-RSH-CAM's step from its k-point to the true top, and the gap of 2.2 eV is DD-RSH-CAM's by our DFT code. DD-RSH-CAM's share of exact exchange falls from 100% at short range to 12% at long range, which is the inverse of the crystal's electronic permittivity, and is half way between at 0.4 Å.", "At each structure's end our DFT code searched for a lower electronic state, with the net spin free. The atoms were held in that search, so it can miss a state that is lower only once they have moved. For the states that count it found none more than 0.03 eV lower.", "With r²SCAN, VASP also relaxed the states that are stable or nearly so in a larger supercell, of 128 atoms whose images lie 16.1 Å apart, and corrected them likewise. That changed their energies by −0.01 eV at +1. DD-RSH-CAM wasn't run in that cell, and its energies at those charges are given the same changes. Any other charge takes the change of the nearest one that was repeated.", "As the Fermi level rises through the gap, the defect's charge goes from +1 to 0. (+1/0) is shallow: no deeper state of its electron was found, and a hydrogen-like model with a calculated band mass of 0.33 free-electron masses binds it by roughly 0.042 eV. No negative state was found to be stable in the gap.", "Counting from the valence-band top, the study from r²SCAN's energies, in HSE06's gap of 2.1 eV, has (+1/0) shallow, about 0.042 eV from the conduction-band bottom by a hydrogen-like model.", "At a charge of +1, it has 4 As at 2.46 to 2.49 Å and 6 Al at 2.89 to 2.91 Å.", "In DD-RSH-CAM some of the charge is in a band at a charge of 0, so that state is left out.", "The defect's own relaxation in DD-RSH-CAM gained 0.00 eV at +1.", "These further numbers aren't settled. A state at a charge of 0 isn't counted, since some of the charge is in a band. If it is counted, then by DD-RSH-CAM's own states, at +1 and 0, (+1/0) lies 0.10 eV inside the conduction band. The energy of so spread an electron depends on the cell. At its one k-point, the perfect crystal's lowest empty level lies 0.56 eV above the conduction-band bottom, and the electron gains up to 0.21 eV by exchange with itself.", "A shallow level's depth isn't the hybrid's own, since the model takes the mass and permittivity that the study in r²SCAN used."]}, "run_times": ["HSE06 single point, with a search for lower states, in our DFT code (54 atoms): 133 s on 8 vCPUs (AMD EPYC).", "HSE06 relaxation, with a search for lower states, in our DFT code, 3 runs (54 to 55 atoms): 56 to 472 s each on 8 vCPUs (AMD EPYC, Intel Xeon).", "HSE06 band edges of the host in our DFT code (2 atoms): 4 s on 16 vCPUs (AMD EPYC).", "DD-RSH-CAM single point, with a search for lower states, in our DFT code (54 atoms): 137 s on 8 vCPUs (AMD EPYC).", "DD-RSH-CAM relaxation, with a search for lower states, in our DFT code, 3 runs (54 to 55 atoms): 70 to 325 s each on 8 vCPUs (AMD EPYC, Intel Xeon).", "DD-RSH-CAM band edges of the host in our DFT code (2 atoms): 8 s on 16 vCPUs (AMD EPYC).", "HSE06 single point of a reference in our DFT code (1 atoms): 7 s on 8 vCPUs (AMD EPYC).", "r²SCAN single point, with a search for lower states, in our DFT code, 2 runs (54 to 55 atoms): 31 to 38 s each on 8 vCPUs (AMD EPYC).", "r²SCAN single point of a reference in our DFT code (1 atoms): 3 s on 8 vCPUs (AMD EPYC)."]}